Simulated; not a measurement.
{"formula": "Ca6Au2NS", "space_group": "P2_1/c", "property": "Bader charges", "method": {"name": "r²SCAN+rVV10, with Bader's analysis of the density", "program": "our DFT code", "known_error": "In our tests on over 100 crystals, our DFT code's and VASP's mean charges of an element differed by 0.01 e in the median, and by about 0.3 e at most, in perchlorates, where our DFT code's match a calculation with all the electrons."}, "notes": ["A Bader charge is not an oxidation state: in a salt it's usually smaller, and in an alloy it also counts how the atoms share the space.", "Our own script averages the atoms' charges, and gives any maximum of the density on a bond between two like atoms of a non-metal or metalloid to those atoms.", "Electrons between the atoms, as in an electride, count as an atom's unless the density has a maximum there.", "The values leave out spin–orbit coupling."], "structure": {"cell": {"a": 6.841, "b": 7.308, "c": 11.989, "beta": 124.16}, "sites": [["Ca", "4e", 0.1385, 0.0247, 0.233], ["Ca", "4e", 0.2248, 0.7159, 0.049], ["Ca", "4e", 0.3362, 0.1812, 0.0467], ["Au", "4e", 0.2768, 0.0724, 0.7498], ["N", "2a", 0, 0, 0], ["S", "2d", 0.5, 0, 0.5]], "relaxed_in": "r²SCAN+rVV10", "starting_structure": "a calculated one from the Alexandria database"}, "values": {"mean_charges_e": {"Ca": 1.35, "Au": -2.21, "N": -2.09, "S": -1.63}, "mean_basin_volumes_Å3": {"Ca": 15.4, "Au": 51.1, "N": 21.2, "S": 32.0}}, "ground_state": {"method": "r²SCAN+rVV10", "program": "our DFT code", "energy_above_hull_meV_per_atom": 100, "magnetic_order": "none"}, "run_times": {"this_property": ["Our DFT code, r²SCAN+rVV10 single point with Bader charges (20 atoms, 200 k-points): 63 s on 16 vCPUs (Intel Xeon)."]}}